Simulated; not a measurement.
{"formula": "PtSnS3", "space_group": "Pnma", "property": "plasma frequency and Fermi velocity", "method": {"name": "r²SCAN+rVV10", "program": "The DFT code and BoltzTraP2 26.3.1", "known_error": "In our tests on 28 metals, its plasma frequencies missed the measured ones by 13% in the median and were mostly too high, most of all in the magnets Fe and FeSn, at 1.7 and 2.6 times the measured."}, "notes": ["BoltzTraP2 interpolated the bands from 243 irreducible k-points. The sums over the Fermi surface are at 300 K, without spin–orbit coupling. The plasma frequency is Drude's, unscreened. All electrons are taken to have one mean free path λ, which isn't calculated. Correlations that make electrons heavier are left out."], "caution": "Some of these results are doubtful; see the notes after them.", "structure": {"cell": {"a": 8.565, "b": 3.661, "c": 13.193}, "sites": [["Pt", "4c", 0.1607, 0.25, 0.0513], ["Sn", "4c", -0.0009, 0.25, 0.6698], ["S", "4c", 0.006, 0.25, 0.8993], ["S", "4c", 0.1792, 0.25, 0.4966], ["S", "4c", 0.2936, 0.25, 0.2096]], "relaxed_in": "r²SCAN+rVV10", "starting_structure": "a calculated one from the Open Quantum Materials Database"}, "values": {"plasma_frequency_eV": 0.56, "rms_fermi_velocity_1e5_m_per_s": 1.96, "resistivity_times_mean_free_path_1e-16_ohm_m2": 341, "lowest_plasma_frequency_eV": 0.51, "highest_plasma_frequency_eV": 0.61, "resistivity_times_mean_free_path_along_best_axis_1e-16_ohm_m2": 269, "resistivity_times_mean_free_path_along_worst_axis_1e-16_ohm_m2": 398}, "ground_state": {"method": "r²SCAN+rVV10", "program": "dft", "energy_above_hull_meV_per_atom": 101, "magnetic_order": "none"}, "notes_on_the_results": {"notes": ["The plasma frequency is 0.61 eV along b, 0.55 along c and 0.51 along a, with a root mean square of 0.56. On their own k-mesh, these sums have 0.064 states per eV and atom at the Fermi level.", "The resistivity times λ is 269 × 10⁻¹⁶ Ω m² along b, 388 along c and 398 along a, with a harmonic mean of 341.", "In this method it has few carriers, whose number rests on a slight overlap of the bands, so these figures are only rough.", "The remaining notes are on the crystal's structure and ground state.", "The ground state's bands, in r²SCAN+rVV10, touch or overlap only slightly, and that functional can close a real gap."]}, "run_times": {"this_property": ["r²SCAN+rVV10 single point with band energies, 5 runs (20 atoms, 165 k-points): from 18 s (bands at 46 k-points) to 42 s (bands at 320 k-points) on 16 vCPUs (AMD EPYC), summing to 2.2 min.", "BoltzTraP2, band interpolation and Boltzmann transport, 3 runs (20 atoms, 6 bands): from 2 s (46 irreducible k-points) to 3 s (243 irreducible k-points) on 4 vCPUs (AMD EPYC), summing to 8 s.", "Together these used 37 vCPU-minutes."]}}